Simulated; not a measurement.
{"formula": "CrTeI", "space_group": "P3m1", "property": "magnetic ground state among collinear orders", "method": {"name": "r²SCAN+rVV10", "program": "dft", "known_error": "On insulators without a U in our tests, it told rightly whether a magnet has a net moment or is an antiferromagnet in 124 of 135, missed measured ordered moments by 0.4 μB on average, and gave an order to 9 of 22 that really have none. Its competing phases and elements may have used any of our builds. Put on one zero, their energies agreed within 0.13 meV per atom in nine of ten, but about one magnetic run in fifty ended in another state."}, "notes": ["The moments are spins alone, and a site's is that within a sphere whose radius is about 0.4 of its atom's shortest bond.", "The values with spin–orbit coupling rest on a further run, with no atom moved and the spins started along c. All the others leave it out.", "Without a U, the gap in r²SCAN+rVV10 of a compound with moments on an open d shell can be several times too narrow.", "With spin–orbit coupling a gap in r²SCAN+rVV10 is usually too narrow, so it needn't be nearer the real one than the gap without."], "caution": "Some of these results are doubtful; see the notes after them.", "values": {"magnetic_order": "ferromagnetic", "kind_of_order_is_decided_in_this_method": false, "net_moment_μB_per_formula_unit": 3.0, "magnetisation_T": 0.39, "site_moments_μB": {"Cr": 3.2, "Te": -0.23, "I": -0.05}, "with_spin_orbit": {"sizes_of_spin_moments_μB": {"Cr": 3.2, "Te": 0.23}, "net_spin_moment_μB_per_formula_unit": 3.01}, "without_it_on_the_same_k_points": {"sizes_of_spin_moments_μB": {"Cr": 3.2, "Te": 0.23}, "net_spin_moment_μB_per_formula_unit": 3.0}, "list_of_orders": [{"order": "spins opposed in none of the Cr–Cr pairs at 3.92 Å and all at 6.66 Å", "energy_meV_per_magnetic_atom": -0.3}, {"order": "spins opposed in none of the Cr–Cr pairs at 3.92 Å and half at 6.66 Å", "energy_meV_per_magnetic_atom": -0.1}, {"order": "parallel spins", "energy_meV_per_magnetic_atom": 0}, {"order": "spins opposed in 1/3 of the Cr–Cr pairs at 3.92 Å and all at 6.66 Å", "energy_meV_per_magnetic_atom": 41}]}, "structure": {"cell": {"a": 3.918, "c": 6.663}, "sites": [["Cr", "1a", 0, 0, 0], ["Te", "1b", "1/3", "2/3", 0.2227], ["I", "1c", "2/3", "1/3", 0.7475]], "relaxed_in": "r²SCAN+rVV10", "starting_structure": "a calculated one from the Alexandria database"}, "ground_state": {"method": "r²SCAN+rVV10", "program": "dft", "energy_above_hull_meV_per_atom": 0}, "notes_on_the_results": {"notes": ["By their coarse meshes of k-points, the list's energies can be several meV off.", "The magnetic order is undecided, since the lowest states are too close to rank with confidence. One of them has opposed spins and no net moment, and the values are for another.", "No state is clearly lower than this one, of those found from 12 collinear starts. The list's distances and energies, per Cr, are from rougher runs with fewer k-points, on the structure relaxed from parallel spins. With the two compared states relaxed and with the full k-points, the best other state lies 0.3 meV per Cr lower. That is so slight that parallel spins are shown by convention. The gap depends on the order: in r²SCAN+rVV10 and on the same k-points, another state, with opposed spins and no net moment, has a gap that is 0.38 eV wider. The list leaves out further states, from +87 up."]}}